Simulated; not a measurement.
{"formula": "Au3In2Sn", "space_group": "Immm", "property": "optical response and colour of a metal", "method": {"name": "r²SCAN", "program": "dft", "known_error": "In our tests on 21 metals, its reflectance near 633 nm missed the measured one by 4 percentage points in the median, but by 19 to 28 in copper, TiN and AuAl₂, and in an earlier test by 38 in VN."}, "notes": ["The spectrum is that of independent particles, without local fields or spin–orbit coupling. The free electrons' damping isn't calculated, but taken as 0.1 eV. The transitions between bands are smeared by 0.1 eV, and their lifetimes, which would smooth peaks and dips, are left out.", "A reflectance is a flat surface's at normal incidence, and the colour is that of its mirror reflection in daylight. They and ε are means over polarisations. The film is free-standing and has that mean ε, and the sunlight is AM1.5G. The sphere is far smaller than the wavelength, and a value for a range is a mean over photon energy.", "r²SCAN puts the filled d bands of Au too high, so any transitions from them begin too low, in a true metal by some tenths of an eV.", "The lowest plasmon is taken as the first energy at which ε₁ rises through zero with an ε₂ under 2, or under 5 if that zero is sharp. The strongest peak of energy loss can lie far higher. Over 8 eV ε₁ often grazes zero, so the plasmon can be many eV wide, and another zero could have counted. Its energy hasn't been tested against measurement."], "structure": {"cell": {"a": 3.957, "b": 5.692, "c": 12.228}, "sites": [["Au", "2a", 0, 0, 0], ["Au", "4i", 0, 0, 0.3335], ["In", "4j", 0.5, 0, 0.167], ["Sn", "2d", 0.5, 0, 0.5]], "relaxed_in": "r²SCAN", "starting_structure": "a calculated one from the Alexandria database"}, "values": {"unscreened_plasma_energy_of_free_electrons_eV": 8.58, "least_unscreened_plasma_energy_over_polarisations_eV": 8.42, "polarisation_of_plasmon_and_onset": "none, as they are those of the mean ε", "lowest_plasmon_eV": 9.97, "interband_onset_eV": null, "reflectance_percent": {"450 nm": 85, "550 nm": 84, "633 nm": 83, "650 nm": 82}, "permittivity_at_633_nm": {"ε1": -31, "ε2": 21}, "interband_ε2": {"0.5 eV": 88, "0.75 eV": 50, "1 eV": 29, "1.25 eV": 26, "1.5 eV": 26, "2 eV": 19, "3 eV": 4.7, "5 eV": 3.4}, "plasmonic_quality_−ε1/ε2_at_633_nm": 1.5, "colour_CIELAB": {"L*": 94, "a*": -1, "b*": -1, "C*": 1}, "sunlight_absorbed_by_an_opaque_piece_percent": 15, "daylight_through_a_10_nm_film_percent": 17, "width_of_hyperbolic_range_eV": 0.0, "absorption_of_a_small_sphere_in_water_um2_per_um3": {"400 to 700 nm": 6.7, "700 to 1350 nm": 1.9}, "mean_interband_ε2_from_800_to_2500_nm": 39}, "ground_state": {"method": "r²SCAN", "program": "dft", "energy_above_hull_meV_per_atom": 60, "magnetic_order": "none"}, "notes_on_the_results": {"notes": ["The free electrons' plasma energy is 8.58 eV (8.8 along a, 8.4 along b and 8.6 along c). With the transitions between bands, the lowest plasmon lies at 9.97 eV, where the mean ε₁ rises through zero and ε₂, with the free electrons' part, is 1.1.", "Up to 8 eV, the mean ε₂ of the transitions between bands has a local peak of 3.4 at 5.1 eV. It is already over 1 at 0.3 eV, the lowest energy that is looked at, so no onset is given. A clear window, in which it stays under 1 just above the plasmon, is looked for only where the plasmon lies under 5 eV.", "At 633 nm, depending on the polarisation, it reflects 84% along a, 81% along b and 83% along c, a contrast of 2 points by the unrounded values.", "Between 0.5 and 5 eV, a small sphere of it in water absorbs with its most prominent peak at 4.32 eV, where its cross-section for each volume is 201 μm² per μm³ and ε is −3.8 + 2.2i for the polarisation that absorbs most. The sphere's plasmon needs ε₁ near −3.5 and a small ε₂."]}, "run_times": {"this_property": ["r²SCAN single point with independent-particle optics (6 atoms, 480 k-points, 240-point k-mesh for the optics, 91 bands, k·p interpolation between the k-points): 92 s on 4 vCPUs (Intel Xeon)."]}}